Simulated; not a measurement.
{"material": "amorphous SiO₂/largely crystalline HfO₂ with an oxide layer of V, at 3.6×10¹⁴ cations/cm²", "family": "thinner and thicker dipole layers between amorphous silica and largely crystalline hafnia", "design": {"dopant": "V", "codopant": null, "share": 50, "cations": 4}, "added_cations_1e14_per_cm2": {"V": 3.63}, "method": "Learned potentials made this structure. NEP89 quenched the two films, and PET-MAD relaxed them, and then, with every mass set to 25 u, melted the middle of the stack at 5000 K, held it at 3200 K for 4.5 ps, cooled it to 1400 K in 9 ps and then to 100 K, and relaxed it. r²SCAN at 500 eV (PAW, Γ point, dipole correction) then relaxed it for up to 12 steps, towards 0.12 eV/Å. Atoms tagged 0 stayed where the potentials put them, and those tagged 2 moved as one body. The undoped stacks' and crystalline oxides' values were calculated beforehand in the DFT code, with the same PAW files. A threshold shift is the vacuum step of a blank, which is the same stack with a layer of HfO₂, less this stack's. The blank's layer has as many cations as this one. What HSE06 adds to the blank is taken from a blank with eight. No cell was tested for whether bonds still join the silica to the hafnia.", "check_against_measurements": "At this dose the method failed its check. With La, Al and Y, mean shifts from the blank were 0.165 V off, where predicting no shift gives 0.166, though the three came out in the measured order. From the stack with no layer, which wasn't the check's zero, they were 0.05 V off. The measured values were interpolated or scaled from other doses, and the other elements and quantities are unchecked at this one. No measured shift was compared for V.", "limits": "There is no silicon channel, gate metal or fixed charge, and the layer was put at the interface by hand. The potentials have no explicit long-range electrostatics. PET-MAD's energies favour large dipoles more than r²SCAN's do, so it probably exaggerates differences between layers. The slab's free faces can set its gap. The melt's height is fixed by an assumed volume for each oxide, which the added thickness mostly repeats.", "note": "This is one small glass. Its step scatters from glass to glass by 0.6 to 1.2 V, depending on the layer, so only the mean of many is a prediction. A state's shares are as the DFT code divides it among the atoms, and another division would give other shares.", "zero_of_the_shifts": "The blank only adds HfO₂ to HfO₂, which should shift nothing, yet its vacuum step lies 0.21 ± 0.05 V from that of the stack with no layer, for an unknown cause. So the zero of these shifts is unsure by about that much, and those from the blank were mostly more negative than the measured ones. This layer's mean shift is negative from the blank and positive from the stack with no layer, so the calculation doesn't show which way it moves a threshold.", "threshold_shift_of_all_cells_V": {"mean": -0.183, "standard_error": 0.064, "cells": 127, "mean_from_the_stack_with_no_layer": 0.032}, "r2SCAN": {"vacuum_step_hafnia_less_silica_eV": -1.083, "slab_gap_eV": 2.063, "highest_filled_state_shares": {"O": 0.94, "Si": 0.0, "Hf": 0.06, "V": 0.0}, "lowest_empty_state_shares": {"O": 0.27, "Si": 0.01, "Hf": 0.02, "V": 0.7}, "threshold_shift_V": -0.513, "largest_force_left_eV_per_angstrom": 0.105, "dopants": {"V": {"effective_coordination_number": 4.07, "oxygen_bond_angstrom": 1.739, "share_of_its_oxygens_on_Si": 0.25, "share_of_its_oxygens_on_Hf": 0.62}}, "Si_O_Si_bridges": 45, "oxygens_on_one_Si": 6, "O_O_bonds": 0}, "structure_from_the_learned_potentials": {"cell_angstrom": [10.5, 10.5, 28.0], "elements": "O O Si O O O O O O Si Si O Si Si Si O O O Si O O O Si O O O Si Si O O Si O O O Si O Si O O Si O O O O O Si O Si O Si Si O O Si Si Si O O O O O Si O O O O Si Si O O O O Hf O O Hf Hf O O Hf O O O Hf O O O O O O O O O Hf O O O Hf Hf O O Hf O Hf O O Hf O Hf O Hf O O O Hf O Hf Hf O O O O O Hf Hf O Hf Hf Hf Hf O O O O O O Hf O O O O Hf O O O O O V O V O O V O O O O V", "tags": "01111011100000101111101111100001011011100010001001100011011011101101010121122121111122211211222211222111122221212111122222112112111111221122222211111111111111", "positions_angstrom": [[4.499, 5.243, 7.936], [1.86, 2.739, 9.811], [5.809, 4.488, 11.638], [6.842, 9.614, 14.814], [2.926, 8.785, 11.833], [5.368, 9.921, 7.766], [7.266, 4.718, 12.248], [9.453, 0.502, 9.62], [9.708, 6.582, 10.524], [0.792, 3.009, 8.587], [7.914, 2.068, 6.312], [8.447, 5.785, 8.446], [2.76, 0.124, 5.572], [0.438, 2.083, 5.802], [8.635, 7.011, 9.414], [2.792, 8.955, 5.158], [0.968, 4.822, 11.25], [9.191, 8.445, 8.864], [0.11, 6.074, 11.744], [7.185, 7.323, 10.046], [0.473, 9.181, 10.667], [0.823, 3.657, 5.417], [4.069, 8.544, 10.713], [5.991, 0.986, 9.779], [8.271, 9.33, 11.217], [7.906, 2.104, 11.09], [10.473, 0.771, 13.366], [3.788, 9.513, 7.959], [1.086, 4.467, 7.868], [6.609, 2.054, 5.307], [2.963, 7.455, 5.989], [4.1, 7.121, 9.95], [4.731, 3.863, 5.682], [5.473, 2.915, 11.537], [4.437, 5.613, 9.5], [4.02, 1.155, 5.153], [2.225, 3.867, 10.946], [0.02, 3.01, 17.285], [5.532, 8.722, 11.431], [8.201, 5.135, 6.989], [9.337, 1.757, 5.559], [6.716, 5.608, 6.42], [10.252, 1.54, 11.931], [8.079, 3.522, 7.016], [2.84, 0.066, 7.191], [6.01, 0.874, 8.182], [5.82, 5.11, 10.155], [5.057, 2.26, 5.84], [9.622, 5.495, 6.218], [9.404, 1.827, 10.558], [6.374, 1.616, 11.22], [3.342, 8.028, 7.466], [1.396, 0.926, 5.112], [5.08, 5.308, 6.407], [1.314, 8.824, 12.008], [8.047, 5.841, 13.106], [7.493, 1.018, 7.503], [0.855, 9.916, 13.111], [2.75, 3.432, 12.455], [1.676, 6.366, 6.006], [3.308, 4.723, 10.172], [7.075, 8.212, 11.39], [9.912, 2.975, 9.513], [4.261, 6.503, 5.609], [3.63, 9.604, 9.565], [7.477, 7.312, 12.676], [0.707, 5.04, 6.356], [9.486, 9.479, 10.095], [0.707, 1.94, 7.384], [0.801, 1.745, 14.349], [5.08, 1.998, 7.453], [6.022, 0.602, 12.438], [9.07, 4.771, 21.349], [5.568, 10.148, 19.326], [7.686, 5.594, 17.28], [3.818, 2.184, 22.455], [7.318, 2.185, 22.457], [4.352, 9.521, 14.54], [5.568, 6.133, 22.83], [1.846, 9.252, 17.318], [0.834, 0.481, 16.954], [5.695, 5.127, 19.328], [6.903, 3.366, 16.508], [8.58, 3.671, 17.616], [0.314, 8.908, 21.073], [9.071, 3.329, 22.879], [3.818, 8.907, 21.07], [5.163, 4.052, 14.615], [5.334, 1.36, 15.098], [3.822, 6.185, 20.871], [7.016, 9.669, 17.202], [8.632, 1.04, 16.924], [7.313, 8.906, 21.072], [9.063, 10.02, 21.356], [7.316, 6.187, 20.871], [9.064, 0.885, 22.829], [2.13, 5.239, 19.177], [0.242, 6.344, 18.779], [5.566, 10.023, 21.359], [7.323, 3.657, 21.063], [2.067, 3.326, 22.873], [10.362, 1.128, 18.714], [3.781, 9.773, 17.303], [4.812, 2.851, 16.428], [9.169, 4.891, 19.179], [0.319, 6.188, 20.87], [5.571, 4.773, 21.348], [5.567, 0.888, 22.836], [0.315, 7.43, 22.459], [9.098, 10.242, 19.222], [3.817, 7.431, 22.459], [8.612, 2.284, 19.02], [9.062, 8.575, 22.884], [4.52, 4.76, 17.066], [1.455, 2.263, 16.101], [1.962, 0.06, 19.153], [7.304, 6.665, 18.877], [0.317, 2.184, 22.453], [2.066, 6.131, 22.826], [3.821, 3.655, 21.061], [2.067, 0.884, 22.826], [0.314, 0.936, 20.87], [3.188, 7.105, 16.949], [7.25, 0.644, 18.622], [7.313, 7.431, 22.46], [1.323, 7.986, 18.63], [5.4, 8.708, 16.476], [2.066, 10.018, 21.354], [6.324, 5.35, 15.786], [4.008, 5.932, 18.621], [1.436, 8.207, 15.513], [5.566, 1.829, 18.102], [3.095, 2.036, 17.379], [0.803, 5.862, 16.707], [3.824, 0.936, 20.872], [2.066, 8.574, 22.882], [3.931, 0.738, 18.766], [2.666, 5.731, 14.362], [7.314, 0.937, 20.873], [0.319, 3.656, 21.059], [5.564, 8.578, 22.888], [2.07, 4.77, 21.348], [9.067, 6.133, 22.828], [5.569, 3.331, 22.874], [9.622, 5.596, 12.901], [0.958, 7.288, 12.381], [2.98, 3.244, 15.142], [1.995, 6.654, 15.804], [5.576, 7.109, 15.44], [8.428, 10.23, 15.739], [7.862, 5.56, 14.645], [9.08, 7.466, 18.828], [5.572, 0.046, 14.085], [4.62, 5.188, 12.544], [5.533, 7.474, 18.194], [9.41, 9.062, 16.126], [9.101, 0.412, 14.187], [3.576, 4.364, 13.772]]}, "structure_after_r2SCAN": {"cell_angstrom": [10.5, 10.5, 28.0], "elements": "O O Si O O O O O O Si Si O Si Si Si O O O Si O O O Si O O O Si Si O O Si O O O Si O Si O O Si O O O O O Si O Si O Si Si O O Si Si Si O O O O O Si O O O O Si Si O O O O Hf O O Hf Hf O O Hf O O O Hf O O O O O O O O O Hf O O O Hf Hf O O Hf O Hf O O Hf O Hf O Hf O O O Hf O Hf Hf O O O O O Hf Hf O Hf Hf Hf Hf O O O O O O Hf O O O O Hf O O O O O V O V O O V O O O O V", "tags": "01111011100000101111101111100001011011100010001001100011011011101101010121122121111122211211222211222111122221212111122222112112111111221122222211111111111111", "positions_angstrom": [[4.499, 5.243, 7.936], [1.88, 2.735, 9.794], [5.87, 4.496, 11.61], [6.939, 9.583, 14.712], [2.979, 8.799, 11.838], [5.368, 9.921, 7.766], [7.345, 4.729, 12.174], [9.495, 0.491, 9.593], [9.754, 6.564, 10.509], [0.792, 3.009, 8.587], [7.914, 2.068, 6.312], [8.447, 5.785, 8.446], [2.76, 0.124, 5.572], [0.438, 2.083, 5.802], [8.674, 7.002, 9.412], [2.792, 8.955, 5.158], [0.995, 4.801, 11.242], [9.237, 8.429, 8.853], [0.16, 6.066, 11.731], [7.23, 7.322, 10.05], [0.536, 9.178, 10.632], [0.823, 3.657, 5.417], [4.117, 8.55, 10.716], [5.988, 0.989, 9.773], [8.335, 9.321, 11.204], [7.937, 2.094, 11.053], [10.514, 0.774, 13.33], [3.788, 9.513, 7.959], [1.086, 4.467, 7.868], [6.609, 2.054, 5.307], [2.963, 7.455, 5.989], [4.147, 7.129, 9.953], [4.731, 3.863, 5.682], [5.522, 2.926, 11.526], [4.458, 5.62, 9.495], [4.02, 1.155, 5.153], [2.258, 3.86, 10.928], [0.124, 3.026, 17.218], [5.586, 8.727, 11.428], [8.201, 5.135, 6.989], [9.337, 1.757, 5.559], [6.716, 5.608, 6.42], [10.289, 1.53, 11.894], [8.079, 3.522, 7.016], [2.84, 0.066, 7.191], [6.01, 0.874, 8.182], [5.848, 5.104, 10.121], [5.057, 2.26, 5.84], [9.622, 5.495, 6.218], [9.432, 1.811, 10.533], [6.407, 1.626, 11.196], [3.342, 8.028, 7.466], [1.396, 0.926, 5.112], [5.08, 5.308, 6.407], [1.364, 8.826, 11.985], [8.103, 5.832, 13.079], [7.493, 1.018, 7.503], [0.881, 9.91, 13.084], [2.815, 3.422, 12.417], [1.676, 6.366, 6.006], [3.321, 4.739, 10.159], [7.13, 8.213, 11.39], [9.92, 2.978, 9.503], [4.261, 6.503, 5.609], [3.651, 9.6, 9.568], [7.535, 7.309, 12.671], [0.707, 5.04, 6.356], [9.544, 9.47, 10.074], [0.707, 1.94, 7.384], [0.854, 1.754, 14.296], [5.08, 1.998, 7.453], [6.076, 0.6, 12.4], [9.158, 4.816, 21.293], [5.668, 10.169, 19.266], [7.797, 5.638, 17.206], [3.907, 2.229, 22.399], [7.407, 2.23, 22.401], [4.418, 9.557, 14.538], [5.656, 6.178, 22.774], [1.926, 9.259, 17.257], [0.924, 0.49, 16.892], [5.79, 5.16, 19.266], [6.972, 3.387, 16.507], [8.681, 3.71, 17.536], [0.403, 8.953, 21.017], [9.16, 3.374, 22.823], [3.906, 8.952, 21.014], [5.25, 4.07, 14.585], [5.536, 1.35, 15.078], [3.911, 6.23, 20.815], [7.078, 9.74, 17.099], [8.741, 1.054, 16.862], [7.401, 8.951, 21.016], [9.151, 10.065, 21.3], [7.405, 6.232, 20.815], [9.152, 0.93, 22.773], [2.212, 5.268, 19.129], [0.322, 6.385, 18.737], [5.654, 10.068, 21.303], [7.411, 3.702, 21.007], [2.156, 3.371, 22.817], [10.449, 1.158, 18.647], [3.861, 9.751, 17.27], [4.909, 2.838, 16.373], [9.246, 4.931, 19.118], [0.407, 6.232, 20.814], [5.659, 4.818, 21.292], [5.655, 0.933, 22.78], [0.404, 7.475, 22.403], [9.182, 10.294, 19.165], [3.905, 7.476, 22.403], [8.694, 2.327, 18.942], [9.151, 8.62, 22.828], [4.569, 4.741, 17.031], [1.541, 2.253, 16.039], [2.046, 0.081, 19.095], [7.407, 6.679, 18.819], [0.405, 2.229, 22.397], [2.154, 6.176, 22.77], [3.909, 3.7, 21.005], [2.155, 0.93, 22.77], [0.403, 0.981, 20.814], [3.261, 7.098, 16.894], [7.33, 0.692, 18.556], [7.401, 7.476, 22.404], [1.404, 8.017, 18.584], [5.472, 8.718, 16.408], [2.154, 10.063, 21.298], [6.369, 5.378, 15.778], [4.093, 5.942, 18.564], [1.523, 8.217, 15.453], [5.64, 1.847, 18.066], [3.188, 2.019, 17.311], [0.858, 5.881, 16.659], [3.913, 0.981, 20.816], [2.155, 8.619, 22.826], [4.018, 0.739, 18.711], [2.719, 5.689, 14.354], [7.402, 0.982, 20.817], [0.407, 3.701, 21.003], [5.652, 8.623, 22.832], [2.159, 4.815, 21.292], [9.155, 6.178, 22.772], [5.658, 3.376, 22.818], [9.685, 5.611, 12.907], [1.022, 7.284, 12.343], [3.104, 3.162, 15.046], [2.058, 6.656, 15.755], [5.647, 7.133, 15.36], [8.496, 10.239, 15.696], [7.886, 5.498, 14.602], [9.166, 7.51, 18.792], [5.666, 0.037, 14.041], [4.689, 5.188, 12.518], [5.631, 7.48, 18.108], [9.498, 9.074, 16.061], [9.133, 0.44, 14.141], [3.648, 4.342, 13.741]]}, "run_times": ["melt and quench of 2 cells with the learned potential PET-MAD, 64 runs (158 atoms): 4,164 to 5,514 s each on 4 vCPUs (AMD EPYC).", "r²SCAN relaxation, 128 runs (158 atoms): 107 to 878 s each on 16 vCPUs (AMD EPYC, Intel Xeon).", "HSE06 single point, 4 runs (158 atoms): 490 to 1,251 s each on 16 vCPUs (AMD EPYC, Intel Xeon)."]}